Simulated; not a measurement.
{"formula": "CuAs2O6", "space_group": "C2/m", "property": "effective masses", "method": {"name": "r²SCAN without spin–orbit coupling or phonons, as the bare bands' conductivity masses, averaged over each edge's carriers at 300 K", "program": "The DFT code and BoltzTraP2 26.3.1", "known_error": "We have no test on magnets or on bands as narrow as its electrons', whose masses depend strongly on the functional, and whose real carriers often hop as small polarons."}, "notes": ["A carrier's mass is the harmonic mean over directions.", "The distance to the next band is the least at one k-point, among the states within 0.1 eV of the edge.", "The moments are held in their order, which a real crystal may have lost at 300 K. Another order, even of nearly the same energy, can halve or double a heavy mass.", "The remaining notes are on the crystal's structure and ground state.", "r²SCAN can choose the wrong magnetic order, or give one to a crystal that really has none."], "caution": "Some of these results are doubtful; see the notes after them.", "values": {"electron_mass_mₑ": 3.8, "electron_masses_by_direction_mₑ": {"along b": 2.1, "at 31° from the normal to the ab plane": 3.9, "at 31° from a": 15}, "electron_density_of_states_mass_mₑ": 6.2, "effective_density_of_conduction_states_at_300_K_per_cm3": 3.9e+20, "distance_to_the_next_conduction_band_of_its_spin_eV": 2.4, "hole_mass_mₑ": 2.5, "hole_masses_by_direction_mₑ": {"at 42° from c": 0.94, "at 42° from the normal to the bc plane": 12, "along b": 21}, "hole_density_of_states_mass_mₑ": 5.7, "effective_density_of_valence_states_at_300_K_per_cm3": 3.4e+20, "distance_to_the_next_valence_band_of_its_spin_eV": 0.54}, "structure": {"cell": {"a": 4.89, "b": 8.124, "c": 4.526, "beta": 96.08}, "sites": [["Cu", "2a", 0, 0, 0], ["As", "4h", 0, 0.334, 0.5], ["O", "4i", 0.3878, 0, 0.7229], ["O", "8j", 0.1623, 0.1807, 0.2749]], "relaxed_in": "r²SCAN", "starting_structure": "a calculated one, made by putting other elements into a structure from the Materials Project or the Crystallography Open Database and relaxing it with the learned potential PET-OMat"}, "ground_state": {"method": "r²SCAN", "program": "dft", "energy_above_hull_meV_per_atom": 0, "magnetic_order": "antiferromagnetic"}, "notes_on_the_results": {"notes": ["The gap of these bands, 0.87 eV, is well under HSE06's, 3.65, but HSE06 can overstate the gaps of such compounds, so either may be the nearer.", "The magnetic cell is twice as large as the crystal's primitive cell. That folds the bands, so the next band can be the same one, brought from another wavevector.", "The remaining notes are on the crystal's structure and ground state.", "The crystal's relaxation began in space group P-31m with 9 atoms in the primitive cell, and didn't keep that symmetry.", "Learned potentials relaxed some other structures of this formula and put them higher, and DFT didn't calculate them, so one may still be lower.", "Against the structure on which the magnetic orders were first compared, the lowest one's relaxation strains the crystal by up to 6.8% and shifts atoms by up to 0.12 Å.", "Without a U, the gap in r²SCAN of a compound with moments on an open d shell can be several times too narrow."]}, "run_times": {"this_property": ["r²SCAN single point with band energies, 6 runs (18 atoms, 224 k-points, spin-polarised): from 10 s (bands at 1 k-point) to 37 s (bands at 320 k-points) on 16 vCPUs (AMD EPYC), summing to 2.3 min.", "BoltzTraP2, band interpolation and Boltzmann transport (18 atoms, 4 bands, 618 irreducible k-points): 7 s on 4 vCPUs (AMD EPYC).", "Together these used 38 vCPU-minutes."]}}